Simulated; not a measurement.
{"formula": "HfCo2SiC", "space_group": "Cmcm", "property": "band gap", "method": {"name": "HSE06, without phonons or spin–orbit coupling", "program": "dft", "known_error": "In our tests HSE06 closed several narrow gaps, of up to 0.3 eV, and an optical one of 0.75 eV. A zero can also be false where the real crystal has a lower symmetry."}, "notes": ["The remaining notes are on the crystal's structure and ground state.", "r²SCAN puts the magnetic metals Cr, Fe and Co too low in energy beside many of their compounds, so one that has been made can seem unstable, most of all where that element is among its competing phases.", "r²SCAN can give a metal moments that are too large, or that the real one lacks, and can choose the wrong order."], "values": {"band_gap_eV": 0.0, "sizes_of_the_largest_moments_within_atomic_spheres_μB": {"Co": 1.0, "Hf": 0.13}}, "structure": {"cell": {"a": 3.444, "b": 10.527, "c": 6.526}, "sites": [["Hf", "4c", 0, 0.4615, 0.25], ["Co", "8f", 0, 0.165, 0.0569], ["Si", "4c", 0, 0.7358, 0.25], ["C", "4a", 0, 0, 0]], "relaxed_in": "r²SCAN", "starting_structure": "a guess, made by putting other elements into a structure that a learned potential had relaxed, and scaling its cell"}, "ground_state": {"method": "r²SCAN", "program": "dft", "energy_above_hull_meV_per_atom": 127, "band_gap_eV": 0.0, "band_gap_with_spin_orbit_eV": 0.0, "magnetic_order": "antiferromagnetic"}, "run_times": {"this_property": ["HSE06 single point with band energies (20 atoms, 72 k-points, bands at 15 k-points, spin-polarised): 7.1 min on 16 vCPUs (Intel Xeon).", "HSE06 single point (20 atoms, 72 k-points, spin-polarised): 94 s on 16 vCPUs (Intel Xeon).", "Together these used 2.3 vCPU-hours."]}}